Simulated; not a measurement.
{"formula": "IrPdZnAl", "space_group": "P4mm", "property": "electric field gradients and quadrupole couplings", "method": {"name": "r²SCAN", "program": "our DFT code", "known_error": "These runs use's own PAW data, which differ from the ground state's."}, "notes": ["The gradients are for atoms at rest. Vzz is the tensor's principal value of largest size. A coupling is the size of eQVzz/h, for the isotope's tabulated quadrupole moment Q (Stone, IAEA, INDC(NDS)-0833, 2021).", "Spin–orbit coupling is left out, which can move the gradients at and beside Ir. In our tests it moved some heavy elements' by next to nothing, and Bi's in Bi₂Se₃ by over half."], "caution": "Some of these results are doubtful; see the notes after them.", "values": {"sites": {"Ir": {"Vzz_1e21_V_per_m2": 3.06, "asymmetry": 0.0, "Vzz_axis": "along c", "isotope": "191Ir", "quadrupole_coupling_size_MHz": 60.4, "highest_NQR_line_MHz": 30.2}, "Pd": {"Vzz_1e21_V_per_m2": -2.06, "asymmetry": 0.0, "isotope": "105Pd", "quadrupole_coupling_size_MHz": 32.9, "highest_NQR_line_MHz": 9.88}, "Zn": {"Vzz_1e21_V_per_m2": 0.55, "asymmetry": 0.0, "isotope": "67Zn", "quadrupole_coupling_size_MHz": 1.63, "highest_NQR_line_MHz": 0.489}, "Al": {"Vzz_1e21_V_per_m2": 0.31, "asymmetry": 0.0, "isotope": "27Al", "quadrupole_coupling_size_MHz": 1.1, "highest_NQR_line_MHz": 0.33}}}, "structure": {"cell": {"a": 3.023, "c": 5.999}, "sites": [["Ir", "1a", 0, 0, 0], ["Pd", "1a", 0, 0, 0.4883], ["Zn", "1b", 0.5, 0.5, 0.7442], ["Al", "1b", 0.5, 0.5, 0.2329]], "relaxed_in": "r²SCAN", "starting_structure": "a calculated one from the Alexandria database"}, "ground_state": {"method": "r²SCAN", "program": "our DFT code", "energy_above_hull_meV_per_atom": 76, "magnetic_order": "none"}, "notes_on_the_results": {"notes": ["At Ir, a coarser mesh of k-points changes the gradient by 6%.", "By Löwdin's projections in our DFT code, Ir's d orbitals hold 8.34 electrons, and dxy + dx²−y² − (dxz + dyz)/2 − dz² is −0.09, with z along the axis of Vzz. These counts move charge from anions to cations, so they compare only between sites with like neighbours, and to about 0.03 electron. A positive imbalance makes Vzz more positive, but uneven p orbitals, which aren't counted, often outweigh it.", "The gradient at Pd is what is left of large parts that cancel. In our repeats of gradients over 0.3 × 10²¹ V/m² that passed our other checks, our DFT code's and VASP's sizes differed by over a quarter at 3 of 36 sites of Pd.", "The gradient at Ir is less sure than the known error says.", "At Pd, Zn and Al, a coarser mesh of k-points may change the gradient by up to a quarter, or by 0.04 × 10²¹ V/m² where it is small."]}, "run_times": {"this_property": ["Our DFT code, r²SCAN single point with electric field gradients (4 atoms, 17,576 k-points): 3.1 min on 4 vCPUs (Intel Xeon).", "Our DFT code, r²SCAN single point with electric field gradients on a coarser k-mesh as a check (4 atoms, 7,056 k-points): 23 s on 4 vCPUs (Intel Xeon).", "Our DFT code, r²SCAN single point (4 atoms, 3,872 k-points): 26 s on 4 vCPUs (AMD EPYC).", "Together these used 16 vCPU-minutes."]}}